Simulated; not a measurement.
{"formula": "Sr2Pd3Ga4Ge", "space_group": "P-4m2", "property": "relaxed structure and formation energy", "method": {"name": "r²SCAN", "program": "dft", "known_error": "On alloys and other crystals with few anions or none in our tests, it missed measured formation enthalpies by 0.05 eV per atom and volumes by 1.5% on average. Its competing phases and elements may have used any of our builds. Put on one zero, their energies agreed within 0.13 meV per atom in nine of ten, but about one magnetic run in fifty ended in another state."}, "notes": ["A learned potential took the relaxation's first steps, and DFT finished it. No distortion of lower symmetry was looked for, except any that an order of spins or orbitals brings, so the crystal may be unstable against one.", "The hull is built from a list of measured and predicted phases of these elements, in the same method. Most of those were relaxed by a learned potential and then loosely by DFT, which in a few left the potential's cell as it was.", "In our tests the cohesive energies of 22 transition metals missed by 0.4 eV per atom on average, and a compound carries its elements' errors in proportion.", "The states at the Fermi level are averaged over about 0.1 eV.", "A label such as Pd1 counts that element's sites, in the structure's order.", "Our list of phases has no other structure of this formula, so none was compared."], "structure": {"cell": {"a": 4.352, "c": 10.636}, "sites": [["Sr", "2g", 0, 0.5, 0.2497], ["Pd", "1a", 0, 0, 0], ["Pd", "2g", 0, 0.5, 0.6252], ["Ga", "1c", 0.5, 0.5, 0.5], ["Ga", "1d", 0, 0, 0.5], ["Ga", "2g", 0, 0.5, 0.8642], ["Ge", "1b", 0.5, 0.5, 0]], "relaxed_in": "r²SCAN", "before_relaxation": {"source": "a calculated one from the Alexandria database", "space_group": "P-4m2", "cell": {"a": 4.366, "c": 10.835}, "sites": [["Sr", "2g", 0, 0.5, 0.2505], ["Pd", "1a", 0, 0, 0], ["Pd", "2g", 0, 0.5, 0.627], ["Ga", "1c", 0.5, 0.5, 0.5], ["Ga", "1d", 0, 0, 0.5], ["Ga", "2g", 0, 0.5, 0.8632], ["Ge", "1b", 0.5, 0.5, 0]]}}, "values": {"formation_energy_eV_per_atom": -0.665, "energy_above_hull_meV_per_atom": 53, "cohesive_energy_eV_per_atom": 3.78, "band_gap_eV": 0.0, "states_at_fermi_level_per_eV_per_atom": 0.48, "unenhanced_sommerfeld_coefficient_mJ_per_K2_per_mol_of_atoms": 1.14, "density_g_per_cm3": 6.97, "volume_Å3_per_atom": 20.15, "magnetic_order": "none", "dimensions_of_bonding": 3, "is_polar": false, "nearest_neighbours_Å": {"Pd–Ga": 2.54, "Ga–Ge": 2.61, "Sr–Ga": 3.31}, "neighbours": {"Sr": "8 Ga (4 at 3.31 and 4 at 3.44 Å), 6 Pd (4 at 3.35 and 2 at 3.43 Å) and 2 Ge at 3.43 Å", "Pd1": "4 Ga at 2.61 Å, 4 Ge at 3.08 Å and 4 Sr at 3.43 Å [distorted cuboctahedron]", "Pd2": "5 Ga (1 at 2.54 and 4 at 2.55 Å) and 4 Sr at 3.35 Å", "Ga1 and Ga2": "4 Pd at 2.55 Å, 4 Ga at 3.08 Å and 4 Sr at 3.44 Å", "Ga3": "3 Pd (1 at 2.54 and 2 at 2.61 Å), 2 Ge at 2.61 Å and 4 Sr at 3.31 Å", "Ge": "4 Ga at 2.61 Å, 4 Pd at 3.08 Å and 4 Sr at 3.43 Å [distorted cuboctahedron]"}, "lowest_mixture_of_other_formulas": [{"formula": "SrPdGa3", "space_group": "Cmcm", "share_of_atoms": 0.444, "formation_energy_eV_per_atom": -0.659, "structure_is_from": "the Materials Project"}, {"formula": "SrPd3Ga2", "space_group": "P6/mmm", "share_of_atoms": 0.267, "formation_energy_eV_per_atom": -0.812, "structure_is_from": "OQMD"}, {"formula": "Sr2PdGe3", "space_group": "Fmmm", "share_of_atoms": 0.2, "formation_energy_eV_per_atom": -0.753, "structure_is_from": "Alexandria"}, {"formula": "PdGa", "space_group": "P2_13", "share_of_atoms": 0.089, "formation_energy_eV_per_atom": -0.656, "structure_is_from": "the Materials Project"}], "energy_above_that_mixture_meV_per_atom": 53}, "notes_on_the_results": {"notes": ["The formation energy is relative to fcc Sr (ferromagnetic in r²SCAN, unlike the real metal; the moments lower that metal by about 8 meV per Sr atom), fcc Pd (ferromagnetic in r²SCAN, unlike the real metal; the moments lower that metal by about 10 meV per Pd atom), α-Ga and diamond Ge.", "No lower state came from starting with parallel or opposed spins."]}, "run_times": {"relaxation_and_ground_state": ["The learned potential PET-MAD, first guess at the structure, which DFT may not use (10 atoms): 12 s on 4 vCPUs (AMD EPYC).", "r²SCAN single point, 9 runs (10 atoms): from 14 s (192 k-points, light settings) to 34 s (192 k-points, spin-polarised, light settings) on 4 vCPUs (AMD EPYC), summing to 3.6 min.", "r²SCAN single point, 3 runs (20 atoms, spin-polarised, light settings): from 14 s (98 k-points) to 20 s (96 k-points) on 16 vCPUs (AMD EPYC), summing to 52 s.", "r²SCAN relaxation (10 atoms, 196 k-points, 6 steps): 14 s on 16 vCPUs (AMD EPYC).", "r²SCAN single point with band energies (10 atoms, 256 k-points, bands at 121 k-points): 19 s on 16 vCPUs (AMD EPYC).", "Together these used 38 vCPU-minutes."]}}